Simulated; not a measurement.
{"formula": "CeRh3", "space_group": "Pm-3m", "property": "a structure, formation energy and energy above competing phases from up to four learned potentials", "method": {"name": "a look by learned potentials, starting from the crystal as relaxed in r²SCAN", "program": "UPET 0.3.1; MACE 0.3.16; ASE 3.30", "run_in": "the learned potential PET-OMATPES", "as_run": ["Learned potentials relaxed the crystal again, with its symmetry kept, so the structure and all values here come from their relaxations and not from DFT's. They give no moments and no gap. This is PET-OMATPES's structure."], "in_general": "Up to four learned potentials, and not DFT, relax the crystal, its elements and its likeliest competing phases: PET-MAD 1.6 and PET-OMATPES, which learned r²SCAN, and PET-OMat and MACE-MPA-0, which learned PBE. The first that suits it gives the values. None has dispersion or tells magnetic orders apart. For nine in ten dense, nonmagnetic crystals, volume was within 1% of r²SCAN's, and energy above competing phases within 25 meV per atom. ASE relaxes each structure, and our own scripts compare their energies. A gas is taken as a solid, with a fixed correction to r²SCAN's gas in the potentials that learned that functional."}, "notes": ["potential | learned from | space group | volume (Å³ per atom) | formation energy (eV per atom) | height above the lowest mixture (meV per atom)", "PET-MAD is left out, since it didn't learn Ce soundly.", "Fixed settings of the potentials' relaxations of a crystal and its competing phases, unless a run says otherwise: BFGS moves the atoms and the cell together, in steps of up to 0.15 Å, until the forces are under 0.003 eV/Å or ten energies in a row lie within 0.04 meV per atom. It stops after 300 steps, or fewer in a cell of over 20 atoms, and has then settled only if its energy moved by under 2 meV per atom in the last fifth of those steps."], "values": {"volume_in_a_learned_potential_at_its_own_relaxed_structure_in_Å³_per_atom": 16.43, "formation_energy_in_a_learned_potential_at_its_own_relaxed_structures_in_eV_per_atom": -0.664, "energy_above_competing_phases_in_a_learned_potential_at_its_own_relaxed_structures_in_meV_per_atom": -68}, "structure": {"cell": {"a": 4.032}, "sites": [["Ce", "1a", 0, 0, 0], ["Rh", "3c", 0, 0.5, 0.5]], "relaxed_in": "r²SCAN", "starting_structure": "a measured one from the Crystallography Open Database"}, "notes_on_the_results": {"notes": ["Learned potentials relaxed the crystal again, with its symmetry kept, so the structure and all values here come from their relaxations and not from DFT's. They give no moments and no gap. This is PET-OMATPES's structure.", "Relaxed CeRh₃: space group Pm-3m, 4 atoms in the primitive cell, 16.43 Å³ per atom, 11.34 g/cm³", "{\"group\": \"Pm-3m\", \"cell\": {\"a\": 4.035}, \"sites\": [[\"Ce\", \"1a\", 0, 0, 0], [\"Rh\", \"3c\", 0, 0.5, 0.5]]}", "Neighbours: Ce has 12 Rh at 2.85 Å [cuboctahedron]. Rh has 4 Ce at 2.85 Å and 8 Rh at 2.85 Å [cuboctahedron].", "PET-OMATPES | r²SCAN | Pm-3m | 16.43 | −0.664 | −68", "PET-OMat | PBE | Pm-3m | 16.72 | −0.613 | −55", "MACE-MPA-0 | PBE | Pm-3m | 16.91 | −0.641 | −81", "Each potential's energies are on its own scale. It relaxed the elements too, and the listed phases that were likeliest to compete: 8 compounds of other formulas. In PET-OMATPES the energy above these competing phases is −68 meV per atom, which is the height above the mixture.", "In PET-OMATPES and PET-OMat, the lowest mixture is 75% Ce₂Rh₇ (structure by analogy, space group R-3m) and 25% CeRh₂ (from our own calculations, space group I4/mmm), by atoms. In MACE-MPA-0, it is 75% Ce₂Rh₇ (structure by analogy, space group R-3m) and 25% CeRh₂ (from the Materials Project, space group Fd-3m), by atoms.", "Relaxing the crystal took 3 steps in PET-OMATPES (from PET-OMat's result), 3 steps in PET-OMat and 3 steps in MACE-MPA-0."]}, "run_times": {"this_calculation": ["The learned potentials MACE-MPA-0, PET-OMat and PET-OMATPES, relaxation in each, 12 runs: from 12 s (1 atom) to 35 s (36 atoms) on 4 vCPUs (AMD EPYC), summing to 4.9 min.", "The learned potentials MACE-MPA-0, PET-MAD, PET-OMat and PET-OMATPES, relaxation in each (1 atom): 22 s on 4 vCPUs (AMD EPYC).", "Together these used 21 vCPU-minutes."]}}